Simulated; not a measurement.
{"material": "P6₃/mmc MnAs(10-10) on Fm-3m LuS(100)", "family": "joints between two conductors", "design": {"substrate": "LuS", "film": "MnAs", "fit": 1}, "method": "One abrupt interface between two stoichiometric slabs in vacuum, at 0 K, with the film strained to the substrate. Indices are on the axes of each space group's standard setting. Each crystal was relaxed beforehand in r²SCAN+rVV10 in VASP. The learned potential PET-MAD ranked its faces and endings, and with D3 chose the arrangement, and but for magnetic metals and some other magnets set the film's thinning and inner displacements and each slab's far face, which DFT holds as they are. r²SCAN+rVV10 in our DFT code (PAW, 480 eV, dipole correction) relaxed up to 6 Å on each side of the interface, and the same atoms of each slab alone, for up to three pairs of endings. The values are those of the pair with the highest work of separation less the cost of its two cuts, which is the potential's less what the bare slabs gain in DFT.", "check_against_measurements": {"summary": "The works were compared with published values for 30 pairs. The 6 pairs of solid elements, whose values rest on estimated surface energies, were 0.27 J/m² off (root mean square), but the 24 of a metal on a carbide, nitride or boride, mostly measured as liquid drops and then raised by 28% (the median by which the solid metals' calculated surface energies exceed their liquids' measured surface tensions), were 1.3 J/m² too high on average, and their differences hardly beat predicting none (1.15 against 1.26 J/m²). The work functions of 41 faces, nearly all of elements, were 0.31 eV off, and 0.11 eV too low on average. Works between other compounds, and the distance, are unchecked. About a fifth of the library was added after this comparison: most of its magnets, ordered alloys and semimetals, every crystal of over 24 atoms, and those with Pr, Nd or a noble gas.", "properties": {"work of separation": {"bar": "missed, with an error in a change of 1.18 J/m², against a bar of 0.45 and 1.44 for predicting no change", "least_change_taken_as_resolved": "1.45 J/m²"}, "contact potential": {"bar": "missed, with an error in a change of 0.41 eV, against a bar of 0.30 and 0.82 for predicting no change", "least_change_taken_as_resolved": "0.45 eV"}}}, "known_limit": "Where our DFT code holds a lanthanide's 4f shell in the core, it uses pslibrary's PAW files with an added f projector. That projector was set by agreement with VASP, so a repeat in VASP isn't wholly independent.", "warnings": ["r²SCAN often makes a magnetic metal's moments too large, as it may MnAs's.", "The 4f electrons of Lu are held in the core, as for a trivalent atom, by pslibrary's PAW files with an added f projector that was set by agreement with VASP.", "Nothing tests how far the two crystals would react in time, or whether this interface could be grown. Other faces, endings or oxygen contents can give very different values."], "caution": "Some of these results are doubtful; see the notes after them.", "substrate": {"formula": "LuS", "space_group": "Fm-3m", "lattice_lengths_A": [5.339, 5.339, 5.339], "face": "(100)", "cells_in_the_ending": 1, "outer_planes_before_relaxing": "LuS, LuS at 2.7 Å", "on_the_relaxed_bare_face": "each element's outermost atom lies at a depth of 0.0 Å for S and 0.4 Å for Lu", "bare_work_function_eV": 2.47}, "film": {"formula": "MnAs", "space_group": "P6_3/mmc", "lattice_lengths_A": [3.736, 3.736, 5.686], "face": "(10-10)", "cells_in_the_ending": 1, "outer_planes_before_relaxing": "As, Mn₂ at 1.1 Å, As at 2.2 Å", "on_the_relaxed_bare_face": "each element's outermost atom lies at a depth of 0.0 Å for As and 1.1 Å for Mn", "note": "The lattice lengths are the unstrained crystal's, and the bare levels the strained film's.", "bare_work_function_eV": 4.92}, "fit": "2 cells of MnAs(10-10) on 3 of LuS(100), with [1-210] along [011], in 42.8 Å² and 62 atoms; the film is strained by +1.1% and −0.4% in the plane and −0.4% along its normal", "values": {"work_of_separation_J_per_m2": 1.76, "shortest_distance_across_A": 2.77, "contact_potential_eV": 2.45}, "standard_errors": {}, "definitions": {"work_of_separation_J_per_m2": "The energy to part the interface into two relaxed slabs, with the film still strained.", "shortest_distance_across_A": "The shortest distance between an atom of the substrate and one of the film.", "contact_potential_eV": "The film's work function less the substrate's, on the bare faces that join."}, "search": ["the learned potential PET-MAD, with D3's dispersion, relaxed 32 placings, and has a work of separation of 1.85 J/m² for this one", "LuS ends, before relaxing and in one cell of its face, in LuS, LuS at 2.7 Å", "MnAs ends, before relaxing and in one cell of its face, in As, Mn₂ at 1.1 Å, As at 2.2 Å", "the potential has no spin, and was given V in place of Mn", "in the search, magnetic MnAs kept its bulk's structure throughout"], "other_endings": [], "bonding": "shortest distance across 2.77 Å (As–Lu, the film's atom first); contacts within 1.17 times their covalent radii and 0.7 Å of both atoms' shortest: As–Lu 11.7 per nm² at 2.77–3.41 Å, Mn–Lu 9.4 per nm² at 3.34 Å", "magnetism": ["bulk MnAs is ferromagnetic, with 3.8 µB on Mn and 3.6 µB for each formula unit, which came lowest from 6 collinear starts in VASP's r²SCAN before it was relaxed, by 61 meV for each magnetic atom; longer and non-collinear orders weren't tried, and the real crystal's may differ", "in our DFT code's spheres, which differ from VASP's, its magnetic atoms nearest the interface have 3.7 to 3.9 µB on Mn, against 3.8 µB on Mn at the bare face; inside the slab they have 3.7 µB on Mn", "with spins started as in the bulk, the joined cell has 59.4 µB, and its parts 59.4"], "moments_of_the_structures_atoms_bohr_magnetons": [0.0, 0.0, 0.0, 0.0, 0.0, 0.0, 0.0, 0.0, -0.07, -0.0, 0.0, 0.0, 0.0, -0.0, 0.0, 0.0, -0.0, 0.0, 0.01, 0.02, 0.0, 0.0, 0.0, -0.0, 0.0, 0.0, 0.0, 0.0, 0.01, -0.0, -0.25, 3.88, 3.88, -0.16, -0.19, 3.67, 3.67, -0.17, -0.18, 3.69, 3.69, -0.16, -0.17, 3.9, 3.9, -0.07, -0.25, 3.88, 3.88, -0.16, -0.18, 3.68, 3.68, -0.17, -0.17, 3.62, 3.62, -0.16, -0.17, 3.68, 3.68, -0.07], "structure": {"cell_A": [[3.776, 0.0, 0.0], [0.0, 11.327, 0.0], [0.0, 0.0, 40.32]], "symbols": "Lu S Lu S Lu S Lu S Lu S Lu S Lu S Lu S Lu S Lu S Lu S Lu S Lu S Lu S Lu S As Mn Mn As As Mn Mn As As Mn Mn As As Mn Mn As As Mn Mn As As Mn Mn As As Mn Mn As As Mn Mn As", "substrate_atoms": 30, "positions_from_the_learned_potential_A": [[0.0, 11.32, 7.78], [1.89, 1.89, 7.46], [1.89, 1.89, 10.28], [3.78, 0.0, 10.34], [0.0, 0.0, 12.97], [1.89, 1.89, 12.97], [1.89, 1.87, 15.65], [3.77, 0.0, 15.65], [3.77, 0.0, 19.87], [1.88, 1.77, 18.27], [0.0, 3.77, 7.78], [1.89, 5.66, 7.46], [1.89, 5.66, 10.28], [3.78, 3.78, 10.34], [0.0, 3.78, 12.97], [1.89, 5.66, 12.97], [1.89, 5.66, 15.67], [3.77, 3.77, 15.7], [3.77, 3.69, 18.45], [1.88, 5.67, 18.42], [0.0, 7.55, 7.78], [1.89, 9.44, 7.46], [1.89, 9.44, 10.28], [3.78, 7.55, 10.34], [0.0, 7.55, 12.97], [1.89, 9.44, 12.97], [1.89, 9.46, 15.64], [3.77, 7.56, 15.7], [3.77, 7.64, 18.45], [1.88, 9.56, 18.27], [1.89, 5.67, 32.86], [0.0, 7.09, 31.79], [0.0, 4.26, 31.79], [1.89, 2.84, 30.72], [0.0, 5.67, 29.64], [1.89, 7.09, 28.57], [1.89, 4.26, 28.57], [0.0, 2.84, 27.49], [1.89, 5.67, 26.42], [0.0, 7.09, 25.34], [0.0, 4.26, 25.34], [1.89, 2.84, 24.27], [0.0, 5.67, 23.19], [1.89, 7.09, 22.12], [1.89, 4.26, 22.12], [0.0, 2.84, 21.04], [1.89, 0.01, 32.86], [0.0, 1.43, 31.79], [0.0, 9.92, 31.79], [1.89, 8.5, 30.72], [0.0, 0.01, 29.64], [1.89, 1.43, 28.57], [1.89, 9.92, 28.57], [0.0, 8.5, 27.49], [1.89, 0.01, 26.42], [0.0, 1.43, 25.34], [0.0, 9.92, 25.34], [1.89, 8.5, 24.27], [0.0, 0.01, 23.19], [1.89, 1.43, 22.12], [1.89, 9.92, 22.12], [0.0, 8.5, 21.04]], "relaxed_positions_A": [[0.0, 11.32, 7.78], [1.89, 1.89, 7.46], [1.89, 1.89, 10.28], [3.78, 0.0, 10.34], [0.0, 0.0, 12.97], [1.89, 1.89, 12.97], [1.89, 1.9, 15.67], [3.77, 0.0, 15.61], [3.78, 0.0, 19.73], [1.89, 1.73, 18.26], [0.0, 3.77, 7.78], [1.89, 5.66, 7.46], [1.89, 5.66, 10.28], [3.78, 3.78, 10.34], [0.0, 3.78, 12.97], [1.89, 5.66, 12.97], [1.89, 5.66, 15.73], [3.77, 3.78, 15.69], [3.77, 3.67, 18.39], [1.89, 5.67, 18.47], [0.0, 7.55, 7.78], [1.89, 9.44, 7.46], [1.89, 9.44, 10.28], [3.78, 7.55, 10.34], [0.0, 7.55, 12.97], [1.89, 9.44, 12.97], [1.89, 9.43, 15.67], [3.77, 7.55, 15.69], [3.77, 7.67, 18.39], [1.89, 9.6, 18.26], [1.89, 5.67, 32.8], [0.0, 7.09, 31.72], [0.0, 4.25, 31.72], [1.89, 2.84, 30.65], [0.0, 5.67, 29.57], [1.89, 7.09, 28.5], [1.89, 4.25, 28.5], [0.0, 2.84, 27.42], [1.89, 5.67, 26.35], [0.0, 7.08, 25.25], [0.0, 4.26, 25.25], [1.89, 2.81, 24.27], [0.0, 5.67, 23.04], [1.89, 7.16, 22.1], [1.89, 4.17, 22.1], [0.0, 2.73, 21.0], [1.89, 0.01, 32.8], [0.0, 1.42, 31.72], [0.0, 9.92, 31.72], [1.89, 8.5, 30.65], [0.0, 0.01, 29.57], [1.89, 1.42, 28.5], [1.89, 9.92, 28.5], [0.0, 8.5, 27.42], [1.89, 0.01, 26.35], [0.0, 1.42, 25.3], [0.0, 9.92, 25.3], [1.89, 8.53, 24.27], [0.0, 0.01, 23.14], [1.89, 1.39, 22.11], [1.89, 9.95, 22.11], [0.0, 8.6, 21.0]], "largest_force_eV_per_A": 0.062}, "notes_on_the_results": {"warnings": ["The joined cell has rearranged, moving an atom of Lu in LuS by 1.4 Å, and another search could end elsewhere."]}, "run_times": ["structure search with the learned potential PET-MAD and D3 (62 atoms): 96 s on 16 vCPUs (AMD EPYC).", "r²SCAN+rVV10 relaxation of a slab in our DFT code, 2 runs (30 to 62 atoms): 102 to 1,398 s each on 16 vCPUs (Intel Xeon).", "r²SCAN+rVV10 single point of a slab in our DFT code, 2 runs (30 to 62 atoms): 63 to 2,659 s each on 16 vCPUs (Intel Xeon).", "r²SCAN+rVV10 relaxation of a slab in our DFT code (32 atoms): 96 s on 16 vCPUs (Intel Xeon).", "r²SCAN+rVV10 single point of a slab in our DFT code (32 atoms): 109 s on 16 vCPUs (Intel Xeon)."]}